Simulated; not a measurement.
{"series": "Co on Al's site in different crystals, at a charge of 0, as a scatterer of heat", "what_changes": "the host, in order of its own conductivity", "about": "These values are gathered from the members' own records, and the series may have further members that aren't given here. A pair of members is compared in the methods that have both. The methods disagree on it if two put it in opposite orders, each by more than any stated margin, and it's otherwise too close to tell if one is within that margin. Signs are counted likewise. A percentage is null where the mean size is within the margin. Agreement between methods doesn't show that they're right.", "quantities": [{"quantity": "the thermal resistivity that 1e20 defects per cm³ add at 300 K, in m K/kW", "methods_and_checks": ["Each value is from VASP's force constants in that method, our T-matrix for one defect, and phono3py's Boltzmann equation, with our own sum over the three lowest branches. HSE06 and PBEsol take part of their force constants from r²SCAN, so the three aren't independent. Scattering by free carriers is left out, and for dopants that give them the measured added resistivity is typically four times r²SCAN's. For other impurities r²SCAN's is typically off by a factor of 1.6, either way. Both missed our pass mark of 1.5. Defects nearly always lower the conductivity, so the tally of signs says little here."], "members": [{"member": "Al2O3", "r²SCAN": 1.9, "HSE06": 1.73, "PBEsol": 2.05}, {"member": "AlN", "r²SCAN": 2.97, "HSE06": 2.93}], "agreement": {"all methods": {"on_each_member's_sign": {"agree": 2, "disagree": 0}, "on_each_pair's_order": {"agree": 1, "disagree": 0}}, "HSE06 against r²SCAN": {"on_each_member's_sign": {"agree": 2, "disagree": 0}, "on_each_pair's_order": {"agree": 1, "disagree": 0}, "mean_difference": -0.105, "mean_absolute_difference_as_percent_of_the_mean_size": 4.3, "mean_absolute_difference_in_changes_between_members_as_percent_of_their_mean_size": 12.1}}}, {"quantity": "the fall in the conductivity, as a mean over directions, at 300 K with 1e20 defects per cm³, in per cent", "methods_and_checks": ["Each value is from VASP's force constants in that method, our T-matrix for one defect, and phono3py's Boltzmann equation, with our own sum over the three lowest branches. HSE06 and PBEsol take part of their force constants from r²SCAN, so the three aren't independent. Scattering by free carriers is left out, and for dopants that give them the measured added resistivity is typically four times r²SCAN's. For other impurities r²SCAN's is typically off by a factor of 1.6, either way. Both missed our pass mark of 1.5. Defects nearly always lower the conductivity, so the tally of signs says little here."], "members": [{"member": "Al2O3", "r²SCAN": 6.9, "HSE06": 6.0, "PBEsol": 6.9}, {"member": "AlN", "r²SCAN": 50.2, "HSE06": 49.5}], "agreement": {"margin": 1.0, "all methods": {"on_each_member's_sign": {"agree": 2, "disagree": 0}, "on_each_pair's_order": {"agree": 1, "disagree": 0}}, "HSE06 against r²SCAN": {"on_each_member's_sign": {"agree": 2, "disagree": 0}, "on_each_pair's_order": {"agree": 1, "disagree": 0}, "mean_difference": -0.8, "mean_absolute_difference_as_percent_of_the_mean_size": 2.8, "mean_absolute_difference_in_changes_between_members_as_percent_of_their_mean_size": 0.5}}}, {"quantity": "the guest's mean stiffness against being moved alone, as a change in per cent from that of the atom that it replaces", "methods_and_checks": ["Each value is from VASP's force constants in that method, our T-matrix for one defect, and phono3py's Boltzmann equation, with our own sum over the three lowest branches. HSE06 and PBEsol take part of their force constants from r²SCAN, so the three aren't independent. Scattering by free carriers is left out, and for dopants that give them the measured added resistivity is typically four times r²SCAN's. For other impurities r²SCAN's is typically off by a factor of 1.6, either way. Both missed our pass mark of 1.5."], "members": [{"member": "Al2O3", "r²SCAN": 47.0, "HSE06": 54.0, "PBEsol": 51.0}, {"member": "AlN", "r²SCAN": -33.0, "HSE06": -29.0}], "agreement": {"margin": 2.0, "all methods": {"on_each_member's_sign": {"agree": 2, "disagree": 0}, "on_each_pair's_order": {"agree": 1, "disagree": 0}}, "HSE06 against r²SCAN": {"on_each_member's_sign": {"agree": 2, "disagree": 0}, "on_each_pair's_order": {"agree": 1, "disagree": 0}, "mean_difference": 5.5, "mean_absolute_difference_as_percent_of_the_mean_size": 13.8, "mean_absolute_difference_in_changes_between_members_as_percent_of_their_mean_size": 3.8}}}]}